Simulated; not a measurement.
{"formula": "Cs6HgS4", "space_group": "P6_3mc", "property": "Bader charges", "method": {"name": "r²SCAN+rVV10, with Bader's analysis of the density", "program": "our DFT code", "known_error": "In our tests on over 100 crystals, our DFT code's and VASP's mean charges of an element differed by 0.01 e in the median, and by about 0.3 e at most, in perchlorates, where our DFT code's match a calculation with all the electrons."}, "notes": ["A Bader charge is not an oxidation state: in a salt it's usually smaller, and in an alloy it also counts how the atoms share the space.", "Our own script averages the atoms' charges, and gives any maximum of the density on a bond between two like atoms of a non-metal or metalloid to those atoms.", "The values leave out spin–orbit coupling.", "The remaining notes are on the crystal's structure and ground state.", "The gap in r²SCAN+rVV10 is typically 20 to 30% too narrow, by our tests."], "values": {"mean_charges_e": {"Cs": 0.76, "Hg": 0.43, "S": -1.24}, "mean_basin_volumes_Å3": {"Cs": 37.9, "Hg": 24.3, "S": 36.6}}, "structure": {"cell": {"a": 10.733, "c": 8.271}, "sites": [["Cs", "6c", 0.1474, 0.8526, 0], ["Cs", "6c", 0.4707, 0.5293, 0.3181], ["Hg", "2b", "1/3", "2/3", 0.7002], ["S", "2b", "1/3", "2/3", 0.0203], ["S", "6c", 0.1978, 0.8022, 0.6062]], "relaxed_in": "r²SCAN+rVV10", "starting_structure": "a calculated one from the Open Quantum Materials Database"}, "ground_state": {"method": "r²SCAN+rVV10", "program": "our DFT code", "energy_above_hull_meV_per_atom": 0, "magnetic_order": "none"}, "notes_on_the_results": {"notes": ["The basins leave out 4% of the cell, where the density is under 0.001 electrons per bohr³."]}, "run_times": {"this_property": ["Our DFT code, r²SCAN+rVV10 single point with Bader charges (22 atoms, 80 k-points): 24 s on 16 vCPUs (Intel Xeon)."]}}